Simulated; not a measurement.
{"material": "amorphous SiO₂/largely crystalline HfO₂ with an oxide layer of Ge, at 10.9×10¹⁴ cations/cm²", "family": "thinner and thicker dipole layers between amorphous silica and largely crystalline hafnia", "design": {"dopant": "Ge", "codopant": null, "share": 50, "cations": 12}, "added_cations_1e14_per_cm2": {"Ge": 10.88}, "method": "Learned potentials made this structure. NEP89 quenched the two films, and PET-MAD relaxed them, and then, with every mass set to 25 u, melted the middle of the stack at 5000 K, held it at 3200 K for 4.5 ps, cooled it to 1400 K in 9 ps and then to 100 K, and relaxed it. r²SCAN at 500 eV (PAW, Γ point, dipole correction) then relaxed it for up to 12 steps, towards 0.12 eV/Å. Atoms tagged 0 stayed where the potentials put them, and those tagged 2 moved as one body. The undoped stacks' and crystalline oxides' values were calculated beforehand in the DFT code, with the same PAW files. A threshold shift is the vacuum step of a blank, which is the same stack with a layer of HfO₂, less this stack's. The blank's layer has as many cations as this one. What HSE06 adds to the blank is taken from a blank with eight. No cell was tested for whether bonds still join the silica to the hafnia.", "check_against_measurements": "At this dose the method failed its check. With La, Al and Y, mean shifts from the blank were 0.37 V off, where predicting no shift gives 0.29, though the three came out in the measured order. From the stack with no layer, which wasn't the check's zero, they were 0.20 V off. The measured values were interpolated or scaled from other doses, and the other elements and quantities are unchecked at this one. No measured shift was compared for Ge.", "limits": "There is no silicon channel, gate metal or fixed charge, and the layer was put at the interface by hand. The potentials have no explicit long-range electrostatics. PET-MAD's energies favour large dipoles more than r²SCAN's do, so it probably exaggerates differences between layers. The slab's free faces can set its gap. The melt's height is fixed by an assumed volume for each oxide, which the added thickness mostly repeats.", "note": "This is one small glass. Its step scatters from glass to glass by 0.6 to 1.2 V, depending on the layer, so only the mean of many is a prediction. A state's shares are as the DFT code divides it among the atoms, and another division would give other shares.", "zero_of_the_shifts": "The blank only adds HfO₂ to HfO₂, which should shift nothing, yet its vacuum step lies 0.41 ± 0.05 V from that of the stack with no layer, for an unknown cause. So the zero of these shifts is unsure by about that much, and those from the blank were mostly more negative than the measured ones. This layer's mean shift is negative from the blank and positive from the stack with no layer, so the calculation doesn't show which way it moves a threshold.", "threshold_shift_of_all_cells_V": {"mean": -0.323, "standard_error": 0.074, "cells": 127, "mean_from_the_stack_with_no_layer": 0.088}, "r2SCAN": {"vacuum_step_hafnia_less_silica_eV": -1.192, "slab_gap_eV": 3.883, "highest_filled_state_shares": {"Si": 0.0, "O": 0.95, "Hf": 0.04, "Ge": 0.0}, "lowest_empty_state_shares": {"Si": 0.03, "O": 0.59, "Hf": 0.08, "Ge": 0.31}, "threshold_shift_V": -0.57, "largest_force_left_eV_per_angstrom": 0.1, "dopants": {"Ge": {"effective_coordination_number": 4.03, "oxygen_bond_angstrom": 1.762, "share_of_its_oxygens_on_Si": 0.31, "share_of_its_oxygens_on_Hf": 0.46}}, "Si_O_Si_bridges": 40, "oxygens_on_one_Si": 16, "O_O_bonds": 0}, "structure_from_the_learned_potentials": {"cell_angstrom": [10.5, 10.5, 30.0], "elements": "Si O O Si O O O O O O O O O O Si O O O O Si O Si O Si O O O Si O O Si O Si Si O O O O O Si O O Si Si Si Si Si O O O O O O Si Si O O O Si Si Si Si O O O O O O Si Si O O O O Hf O O Hf Hf O O Hf O O O O O Hf Hf O O Hf Hf O O Hf O O O O O Hf O O O Hf Hf Hf O O Hf O O O Hf O O O O O O O O Hf O Hf Hf Hf Hf O O O O O O O O Hf Hf Hf Hf O O O Ge Ge Ge O O O O O O O Ge O O Ge Ge O Ge O Ge Ge O O Ge O O O O O O O Ge O O O O Ge", "tags": "100111110011010010000000101011011001100100010100000110010011110011111001221221222221111112221121211121212221121212221122112211212111221212221111111111111111111111111111111111111111", "positions_angstrom": [[5.942, 5.797, 9.594], [6.033, 1.217, 6.135], [3.886, 8.082, 8.451], [4.623, 5.245, 12.125], [0.979, 1.003, 11.688], [0.788, 6.268, 11.57], [9.987, 0.469, 9.754], [7.653, 2.519, 11.383], [4.447, 2.524, 7.862], [1.002, 2.716, 5.098], [3.126, 1.646, 12.703], [4.232, 10.236, 14.985], [8.086, 0.843, 7.821], [1.677, 7.912, 9.722], [3.244, 1.565, 8.392], [6.092, 9.52, 7.667], [3.334, 5.722, 12.998], [9.304, 9.105, 7.87], [6.905, 5.936, 5.864], [1.547, 9.244, 5.702], [5.449, 5.414, 8.114], [9.769, 4.477, 8.331], [0.288, 3.91, 7.231], [2.596, 6.413, 5.825], [6.106, 1.288, 13.078], [10.462, 9.365, 5.423], [7.915, 9.694, 10.029], [6.982, 0.121, 6.838], [6.048, 5.549, 12.837], [4.503, 3.241, 14.579], [2.14, 1.703, 5.713], [1.519, 3.627, 11.371], [2.393, 6.865, 13.733], [4.805, 9.402, 8.638], [7.857, 9.764, 5.769], [8.89, 3.363, 9.117], [2.271, 8.03, 12.551], [8.753, 5.523, 7.641], [1.642, 5.239, 5.227], [2.121, 2.099, 11.385], [5.622, 3.816, 5.963], [9.032, 7.354, 5.806], [8.516, 5.862, 6.077], [5.287, 10.258, 16.203], [4.952, 2.414, 6.311], [10.203, 0.068, 11.335], [9.152, 8.893, 6.235], [4.192, 6.049, 5.806], [2.104, 0.169, 5.161], [2.278, 7.878, 5.12], [9.487, 4.816, 5.216], [2.832, 1.864, 9.94], [0.098, 8.99, 11.474], [5.515, 5.344, 6.478], [2.284, 7.912, 8.203], [5.226, 9.488, 10.205], [2.138, 6.531, 7.38], [2.01, 1.713, 7.349], [8.829, 10.303, 8.852], [1.22, 7.823, 11.285], [0.442, 4.806, 10.975], [8.226, 3.753, 10.554], [3.814, 0.082, 8.229], [1.738, 9.137, 7.306], [0.311, 5.11, 9.395], [8.961, 0.353, 12.357], [4.632, 3.634, 11.856], [5.959, 8.356, 19.435], [2.697, 6.656, 16.649], [0.465, 4.179, 5.641], [3.65, 2.209, 5.364], [6.631, 9.337, 16.398], [7.31, 10.13, 24.835], [2.062, 3.118, 24.852], [7.566, 8.322, 20.714], [2.062, 10.123, 24.84], [4.506, 6.616, 24.901], [4.953, 6.51, 19.371], [5.934, 3.119, 23.361], [9.75, 3.122, 24.898], [7.31, 3.126, 24.829], [0.689, 10.124, 23.369], [9.751, 6.626, 24.892], [3.321, 9.665, 20.678], [1.297, 9.306, 15.206], [9.036, 1.4, 19.237], [0.928, 3.128, 21.262], [2.279, 0.41, 14.716], [4.835, 3.193, 19.84], [2.062, 6.626, 24.851], [4.506, 3.113, 24.896], [0.692, 3.125, 23.378], [2.232, 4.826, 20.812], [6.204, 3.013, 21.302], [10.075, 4.873, 23.083], [4.88, 10.194, 19.548], [2.098, 8.371, 22.889], [0.875, 10.344, 21.264], [3.829, 1.435, 19.597], [8.39, 2.286, 14.401], [7.346, 8.373, 22.884], [10.293, 6.626, 19.561], [10.073, 8.375, 23.077], [0.922, 6.525, 21.3], [2.101, 4.876, 22.896], [8.604, 8.374, 24.466], [3.354, 1.366, 24.474], [7.67, 1.466, 20.75], [3.743, 4.823, 19.404], [7.348, 4.881, 22.88], [2.167, 1.475, 20.804], [4.505, 10.116, 24.899], [8.66, 6.362, 20.812], [9.751, 10.124, 24.892], [8.601, 1.374, 24.463], [7.345, 1.374, 22.877], [6.887, 8.244, 12.228], [6.224, 6.536, 21.261], [10.074, 1.377, 23.079], [4.818, 1.367, 23.077], [6.176, 10.325, 21.155], [6.354, 1.535, 19.051], [4.824, 4.87, 23.086], [3.354, 8.366, 24.474], [1.087, 8.348, 19.665], [3.49, 3.353, 16.227], [8.602, 4.873, 24.466], [10.215, 10.155, 19.541], [5.936, 10.119, 23.366], [9.2, 8.032, 15.91], [1.188, 7.248, 17.115], [3.404, 6.886, 20.735], [2.098, 1.378, 22.889], [4.822, 8.367, 23.083], [0.915, 4.813, 19.301], [7.311, 6.625, 24.845], [4.536, 10.123, 17.616], [0.692, 6.624, 23.374], [5.94, 6.62, 23.371], [3.357, 4.867, 24.479], [10.173, 3.085, 18.844], [1.013, 1.555, 19.172], [6.337, 4.862, 19.463], [3.417, 3.185, 21.256], [2.287, 8.254, 20.962], [8.068, 5.148, 17.158], [0.28, 8.666, 16.455], [2.541, 5.036, 16.478], [9.06, 8.286, 19.279], [3.122, 7.219, 15.15], [9.451, 4.356, 11.446], [8.555, 3.508, 20.517], [6.623, 7.282, 14.772], [0.055, 4.008, 14.125], [10.04, 2.601, 15.085], [9.264, 5.184, 18.383], [8.847, 6.4, 13.101], [7.163, 6.825, 13.214], [7.494, 4.956, 20.907], [10.187, 2.893, 16.825], [9.891, 5.607, 14.282], [8.71, 5.367, 15.559], [7.855, 1.625, 12.876], [7.468, 7.862, 16.163], [6.054, 1.238, 16.104], [3.864, 6.988, 17.731], [6.696, 8.611, 10.562], [4.671, 5.893, 10.625], [6.704, 7.223, 9.515], [0.565, 1.38, 14.445], [7.59, 3.459, 17.153], [10.496, 9.915, 17.581], [7.051, 6.593, 17.371], [4.887, 3.208, 17.648], [4.75, 2.395, 13.08], [2.557, 1.688, 16.167], [8.635, 10.108, 20.937], [0.875, 6.529, 14.266], [7.017, 4.759, 10.212], [6.383, 2.273, 17.417]]}, "structure_after_r2SCAN": {"cell_angstrom": [10.5, 10.5, 30.0], "elements": "Si O O Si O O O O O O O O O O Si O O O O Si O Si O Si O O O Si O O Si O Si Si O O O O O Si O O Si Si Si Si Si O O O O O O Si Si O O O Si Si Si Si O O O O O O Si Si O O O O Hf O O Hf Hf O O Hf O O O O O Hf Hf O O Hf Hf O O Hf O O O O O Hf O O O Hf Hf Hf O O Hf O O O Hf O O O O O O O O Hf O Hf Hf Hf Hf O O O O O O O O Hf Hf Hf Hf O O O Ge Ge Ge O O O O O O O Ge O O Ge Ge O Ge O Ge Ge O O Ge O O O O O O O Ge O O O O Ge", "tags": "100111110011010010000000101011011001100100010100000110010011110011111001221221222221111112221121211121212221121212221122112211212111221212221111111111111111111111111111111111111111", "positions_angstrom": [[5.98, 5.857, 9.566], [6.033, 1.217, 6.135], [3.886, 8.082, 8.451], [4.692, 5.342, 12.116], [1.053, 0.979, 11.678], [0.785, 6.298, 11.561], [10.018, 0.493, 9.746], [7.646, 2.53, 11.302], [4.447, 2.524, 7.862], [1.002, 2.716, 5.098], [3.164, 1.776, 12.672], [4.309, 10.663, 14.796], [8.086, 0.843, 7.821], [1.615, 7.922, 9.673], [3.244, 1.565, 8.392], [6.092, 9.52, 7.667], [3.41, 5.854, 12.988], [9.304, 9.105, 7.87], [6.905, 5.936, 5.864], [1.547, 9.244, 5.702], [5.449, 5.414, 8.114], [9.769, 4.477, 8.331], [0.288, 3.91, 7.231], [2.596, 6.413, 5.825], [6.173, 1.414, 13.078], [10.462, 9.365, 5.423], [7.948, 9.736, 10.042], [6.982, 0.121, 6.838], [6.12, 5.599, 12.848], [4.527, 3.458, 14.469], [2.14, 1.703, 5.713], [1.507, 3.646, 11.354], [2.487, 7.074, 13.626], [4.805, 9.402, 8.638], [7.857, 9.764, 5.769], [8.892, 3.358, 9.096], [2.36, 8.123, 12.361], [8.753, 5.523, 7.641], [1.642, 5.239, 5.227], [2.13, 2.137, 11.362], [5.622, 3.816, 5.963], [9.032, 7.354, 5.806], [8.516, 5.862, 6.077], [5.398, 10.663, 15.982], [4.952, 2.414, 6.311], [10.228, 0.098, 11.334], [9.152, 8.893, 6.235], [4.192, 6.049, 5.806], [2.104, 0.169, 5.161], [2.278, 7.878, 5.12], [9.487, 4.816, 5.216], [2.847, 1.893, 9.93], [0.068, 9.007, 11.463], [5.515, 5.344, 6.478], [2.284, 7.912, 8.203], [5.235, 9.513, 10.19], [2.138, 6.531, 7.38], [2.01, 1.713, 7.349], [8.854, 10.321, 8.849], [1.198, 7.858, 11.235], [0.431, 4.83, 10.98], [8.226, 3.783, 10.519], [3.814, 0.082, 8.229], [1.738, 9.137, 7.306], [0.301, 5.114, 9.397], [9.018, 0.45, 12.373], [4.676, 3.737, 11.804], [6.061, 8.815, 19.205], [2.751, 7.045, 16.5], [0.465, 4.179, 5.641], [3.65, 2.209, 5.364], [6.724, 9.715, 16.077], [7.401, 10.6, 24.591], [2.153, 3.589, 24.608], [7.67, 8.768, 20.473], [2.153, 10.593, 24.596], [4.596, 7.086, 24.657], [5.08, 6.961, 19.145], [6.025, 3.589, 23.117], [9.84, 3.592, 24.654], [7.4, 3.596, 24.584], [0.78, 10.594, 23.125], [9.842, 7.096, 24.648], [3.42, 10.111, 20.447], [1.376, 9.624, 14.968], [9.156, 1.852, 19.043], [0.999, 3.586, 20.971], [2.333, 0.783, 14.607], [4.939, 3.634, 19.63], [2.153, 7.096, 24.607], [4.596, 3.584, 24.652], [0.782, 3.595, 23.134], [2.363, 5.309, 20.57], [6.311, 3.465, 21.068], [10.166, 5.343, 22.839], [4.984, 10.64, 19.335], [2.189, 8.841, 22.645], [0.968, 10.804, 21.021], [3.94, 1.882, 19.384], [8.464, 2.574, 14.279], [7.437, 8.843, 22.64], [10.412, 7.088, 19.305], [10.164, 8.845, 22.833], [1.028, 7.005, 21.054], [2.192, 5.346, 22.652], [8.695, 8.844, 24.222], [3.445, 1.836, 24.23], [7.775, 1.905, 20.528], [3.885, 5.277, 19.186], [7.439, 5.351, 22.636], [2.268, 1.922, 20.557], [4.596, 10.586, 24.655], [8.766, 6.819, 20.574], [9.842, 10.594, 24.648], [8.692, 1.844, 24.219], [7.436, 1.844, 22.633], [6.823, 8.311, 12.18], [6.324, 7.013, 21.02], [10.164, 1.847, 22.835], [4.909, 1.837, 22.833], [6.276, 10.782, 20.931], [6.466, 1.954, 18.831], [4.914, 5.34, 22.842], [3.445, 8.836, 24.23], [1.2, 8.818, 19.421], [3.504, 3.716, 16.088], [8.692, 5.343, 24.222], [10.314, 10.598, 19.293], [6.027, 10.59, 23.122], [9.263, 8.439, 15.671], [1.234, 7.645, 16.95], [3.506, 7.336, 20.502], [2.189, 1.848, 22.645], [4.913, 8.837, 22.839], [1.063, 5.305, 19.063], [7.402, 7.095, 24.601], [4.669, 10.544, 17.404], [0.783, 7.094, 23.13], [6.031, 7.09, 23.127], [3.448, 5.337, 24.235], [10.298, 3.541, 18.738], [1.138, 1.981, 18.924], [6.473, 5.302, 19.245], [3.503, 3.644, 21.026], [2.383, 8.703, 20.731], [8.135, 5.546, 17.032], [0.341, 9.051, 16.23], [2.597, 5.426, 16.348], [9.158, 8.733, 19.027], [3.21, 7.563, 14.997], [9.44, 4.369, 11.436], [8.672, 3.952, 20.328], [6.665, 7.446, 14.701], [0.138, 4.317, 14.018], [10.095, 2.93, 14.988], [9.369, 5.586, 18.217], [8.893, 6.592, 12.948], [7.2, 6.925, 13.165], [7.621, 5.408, 20.684], [10.252, 3.288, 16.696], [9.98, 5.912, 14.16], [8.815, 5.78, 15.453], [7.919, 1.747, 12.843], [7.546, 8.221, 15.974], [6.198, 1.621, 15.9], [3.912, 7.438, 17.556], [6.714, 8.649, 10.514], [4.744, 6.014, 10.627], [6.752, 7.276, 9.442], [0.611, 1.717, 14.323], [7.645, 3.876, 16.933], [10.575, 10.335, 17.322], [7.161, 7.02, 17.262], [4.966, 3.605, 17.436], [4.812, 2.508, 13.042], [2.592, 2.046, 16.083], [8.733, 10.543, 20.695], [0.958, 6.83, 14.18], [7.048, 4.821, 10.19], [6.462, 2.676, 17.198]]}, "run_times": ["melt and quench of 2 cells with the learned potential PET-MAD, 64 runs (180 atoms): 3,212 to 9,440 s each on 4 vCPUs (AMD EPYC, Intel Xeon).", "r²SCAN relaxation, 128 runs (180 atoms): 86 to 940 s each on 16 vCPUs (AMD EPYC, Intel Xeon).", "HSE06 single point, 4 runs (180 atoms): 495 to 1,134 s each on 16 vCPUs (AMD EPYC)."]}